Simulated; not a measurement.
{"formula": "TbAl3", "space_group": "R-3m", "property": "orbital make-up of the electronic states", "method": {"name": "r²SCAN, with Löwdin's projections of the states", "program": "our DFT code", "known_error": "In our tests on 61 crystals, our DFT code and VASP agreed within 0.05 eV on a centre and 1 point on a share nine times in ten, but another choice of orbitals often changes a share by 10 to 60% of itself, and typically moves a centre by 0.1 eV, or by 0.3 for an early metal's d and 0.7 for a metal's p."}, "notes": ["Our DFT code projects the states on free atoms' orbitals, made orthogonal by Löwdin's method, and our own script averages over energy, so counts and shares are approximate.", "A shell's centre is the mean energy of the middle 80% of its filled states, over all its element's atoms, and its marks are the means around their 10% and 90% points. Its count includes its share of the bonds, so a formally empty shell has one too.", "Energies are from the Fermi level, and states are counted down to −17 eV. A shell may have gaps between its marks, so its centre is a mean and needn't be a level. Weight in a distant band can pull a mark far out, and the centre too.", "Densities of states are of both spins, and are converged to about 5%, except beside narrow peaks and in dips. Those at the Fermi level are averaged over about 0.1 eV, so beside a steep edge they take in its tail.", "The rest of the states lies in shells that aren't named, such as most elements' outer s, or in no orbital, as between the atoms. Most metals' empty p shells aren't projected on, so their neighbours' counts and shares take in part of that weight.", "The d shell of Tb is wide enough to take in part of the neighbours' states, so its weight in the filled states and at the Fermi level can be too high.", "The remaining notes are on the crystal's structure and ground state.", "Tb is calculated as trivalent, with its 4f electrons held in the core, so their moment and levels are left out. Its PAW file is pslibrary's, regenerated with an added f projector that was set by agreement with VASP."], "caution": "The crystal's structure or ground state is in some doubt; see the notes after the results.", "values": {"filled_shells": {"Tb 5d": {"electrons_per_atom": 2.7, "centre_eV": -2.4, "lower_mark_eV": -5.5, "upper_mark_eV": -0.6}, "Al 3p": {"electrons_per_atom": 2.0, "centre_eV": -3.19, "lower_mark_eV": -7.1, "upper_mark_eV": -0.9}}, "states_at_the_fermi_level_per_eV_per_atom": 0.27, "mean_states_per_eV_per_atom_in_ranges_from_the_fermi_level": {"−1.5 to 0 eV": 0.38, "−0.3 to 0 eV": 0.28, "0 to 0.3 eV": 0.25, "0 to 1.5 eV": 0.37}, "shares_at_the_fermi_level_percent": {"Al 3p": 49, "Tb 5d": 37, "the rest": 14}, "states_at_the_fermi_level_per_eV_per_atom_of_its_element": {"Tb 5d": 0.4, "Al 3p": 0.17}}, "structure": {"cell": {"a": 6.101, "c": 35.823}, "sites": [["Tb", "3a", 0, 0, 0], ["Tb", "6c", 0, 0, 0.1307], ["Tb", "6c", 0, 0, 0.4001], ["Al", "9e", 0.5, 0, 0], ["Al", "18h", 0.1481, 0.8519, 0.7328], ["Al", "18h", 0.1632, 0.8368, 0.1997]], "relaxed_in": "r²SCAN", "starting_structure": "a calculated one from the Materials Project"}, "ground_state": {"method": "r²SCAN", "program": "our DFT code", "energy_above_hull_meV_per_atom": 15, "magnetic_order_without_4f_moments": "none"}, "notes_on_the_results": {"notes": ["Within 1.5 eV of the Fermi level the density of states, per eV and atom and averaged over about 0.1 eV, is highest (0.61) at the lower end of that range. Within 1.5 eV of the Fermi level it is lowest (0.23) at +0.35 eV.", "The remaining notes are on the crystal's structure and ground state.", "The crystal lies 15 meV per atom above another structure of this formula, one from the Materials Project in space group P6_3/mmc."]}, "run_times": {"this_property": ["Our DFT code, r²SCAN single point with density of states (20 atoms, 7×7×7 k-mesh, 13×13×13 k-mesh for the density of states): 60 s on 16 vCPUs (AMD EPYC)."]}}